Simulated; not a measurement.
{"material": "amorphous SiO₂/largely crystalline HfO₂ with an oxide layer of 50% Bi and 50% Sn, at 3.6×10¹⁴ cations/cm²", "family": "thinner and thicker dipole layers between amorphous silica and largely crystalline hafnia", "design": {"dopant": "Bi", "codopant": "Sn", "share": 50, "cations": 4}, "added_cations_1e14_per_cm2": {"Bi": 1.81, "Sn": 1.81}, "method": "Learned potentials made this structure. NEP89 quenched the two films, and PET-MAD relaxed them, and then, with every mass set to 25 u, melted the middle of the stack at 5000 K, held it at 3200 K for 4.5 ps, cooled it to 1400 K in 9 ps and then to 100 K, and relaxed it. r²SCAN at 500 eV (PAW, Γ point, dipole correction) then relaxed it for up to 12 steps, towards 0.12 eV/Å. Atoms tagged 0 stayed where the potentials put them, and those tagged 2 moved as one body. The undoped stacks' and crystalline oxides' values were calculated beforehand in the DFT code, with the same PAW files. A threshold shift is the vacuum step of a blank, which is the same stack with a layer of HfO₂, less this stack's. The blank's layer has as many cations as this one. What HSE06 adds to the blank is taken from a blank with eight. No cell was tested for whether bonds still join the silica to the hafnia.", "check_against_measurements": "At this dose the method failed its check. With La, Al and Y, mean shifts from the blank were 0.165 V off, where predicting no shift gives 0.166, though the three came out in the measured order. From the stack with no layer, which wasn't the check's zero, they were 0.05 V off. The measured values were interpolated or scaled from other doses, and the other elements and quantities are unchecked at this one. No measured shift was compared for Bi. No measured shift was compared for Sn.", "limits": "There is no silicon channel, gate metal or fixed charge, and the layer was put at the interface by hand. The potentials have no explicit long-range electrostatics. PET-MAD's energies favour large dipoles more than r²SCAN's do, so it probably exaggerates differences between layers. The slab's free faces can set its gap. The melt's height is fixed by an assumed volume for each oxide, which the added thickness mostly repeats.", "note": "This is one small glass. Its step scatters from glass to glass by 0.6 to 1.2 V, depending on the layer, so only the mean of many is a prediction. A state's shares are as the DFT code divides it among the atoms, and another division would give other shares.", "zero_of_the_shifts": "The blank only adds HfO₂ to HfO₂, which should shift nothing, yet its vacuum step lies 0.21 ± 0.05 V from that of the stack with no layer, for an unknown cause. So the zero of these shifts is unsure by about that much, and those from the blank were mostly more negative than the measured ones. This layer's mean shift is negative from the blank and positive from the stack with no layer, so the calculation doesn't show which way it moves a threshold.", "threshold_shift_of_all_cells_V": {"mean": -0.192, "standard_error": 0.061, "cells": 123, "mean_from_the_stack_with_no_layer": 0.01}, "r2SCAN": {"vacuum_step_hafnia_less_silica_eV": -0.763, "slab_gap_eV": 3.269, "highest_filled_state_shares": {"O": 0.94, "Si": 0.0, "Hf": 0.05, "Bi": 0.01, "Sn": 0.0}, "lowest_empty_state_shares": {"O": 0.47, "Si": 0.01, "Hf": 0.11, "Bi": 0.32, "Sn": 0.1}, "threshold_shift_V": -0.157, "largest_force_left_eV_per_angstrom": 0.119, "dopants": {"Bi": {"effective_coordination_number": 3.62, "oxygen_bond_angstrom": 2.221, "share_of_its_oxygens_on_Si": 0.5, "share_of_its_oxygens_on_Hf": 0.62}, "Sn": {"effective_coordination_number": 4.47, "oxygen_bond_angstrom": 1.985, "share_of_its_oxygens_on_Si": 0.67, "share_of_its_oxygens_on_Hf": 0.44}}, "Si_O_Si_bridges": 40, "oxygens_on_one_Si": 16, "O_O_bonds": 0}, "structure_from_the_learned_potentials": {"cell_angstrom": [10.5, 10.5, 28.0], "elements": "O Si O Si O O O O O O Si O Si O O O O Si O Si O O O Si O O Si O O O O Si Si Si O O Si O Si O O O O O O O Si Si Si O Si O Si Si O Si O O O O Si O Si Si O O O O O O Si O O Hf O O Hf Hf Hf Hf O Hf O O Hf O Hf Hf Hf Hf O Hf O O O Hf O O Hf Hf O O O O O O O O O O O Hf Hf O O O O O Hf O Hf Hf O Hf Hf O O O Hf O O O O O O O Hf O O O O O O O O O O Bi Bi Sn O O Sn O O", "tags": "01110011101001001010010001100110000011100011000111010000011110111111101121121222211212222111122112211222212212121121222121121112222112111112121111111111111", "positions_angstrom": [[3.092, 1.121, 7.582], [2.139, 6.931, 13.999], [5.402, 5.934, 9.622], [6.239, 9.964, 10.831], [2.183, 6.984, 5.791], [3.866, 6.94, 7.831], [1.636, 2.12, 9.71], [10.141, 8.357, 9.648], [1.018, 1.991, 12.468], [9.058, 6.115, 8.5], [0.798, 9.229, 10.406], [5.565, 9.463, 7.424], [1.804, 0.98, 8.547], [0.281, 5.969, 10.493], [3.583, 2.873, 5.768], [0.832, 9.074, 6.429], [9.457, 3.704, 10.415], [8.568, 6.41, 6.99], [1.735, 10.097, 9.384], [7.041, 9.083, 7.985], [3.903, 4.361, 8.065], [2.572, 5.676, 14.918], [1.005, 6.893, 8.102], [4.42, 4.039, 6.551], [9.868, 6.897, 6.1], [5.898, 7.107, 12.085], [5.186, 1.527, 14.342], [9.535, 0.22, 5.421], [8.294, 2.97, 8.05], [9.136, 1.194, 12.99], [5.023, 9.432, 11.795], [8.001, 0.454, 5.954], [0.483, 0.132, 6.156], [3.167, 1.306, 5.977], [6.786, 10.088, 5.216], [8.024, 4.979, 6.367], [1.716, 5.654, 11.157], [7.62, 5.702, 10.927], [8.238, 4.304, 11.336], [7.524, 7.674, 7.232], [7.779, 2.079, 5.775], [0.487, 0.898, 7.603], [6.796, 9.04, 9.585], [1.398, 6.618, 17.655], [7.997, 10.326, 7.483], [5.934, 3.531, 6.757], [3.774, 6.914, 6.187], [8.503, 2.635, 9.602], [1.976, 2.533, 11.258], [1.893, 8.498, 11.298], [7.532, 3.424, 6.699], [3.483, 1.97, 11.566], [3.947, 5.738, 8.938], [5.308, 9.598, 5.827], [4.627, 8.132, 5.475], [0.841, 7.464, 6.578], [4.285, 0.281, 5.409], [8.837, 1.168, 10.141], [5.797, 0.935, 10.284], [10.382, 10.116, 11.428], [8.97, 0.359, 11.576], [4.343, 5.45, 5.723], [10.333, 6.807, 9.214], [5.985, 5.85, 11.137], [7.19, 3.187, 10.499], [1.71, 6.291, 12.605], [1.893, 4.093, 11.402], [2.868, 5.983, 10.084], [7.59, 10.049, 11.777], [1.712, 0.873, 5.344], [0.004, 1.782, 13.742], [2.772, 4.832, 19.192], [3.802, 3.064, 20.777], [6.551, 8.422, 17.402], [7.864, 10.138, 17.096], [9.003, 8.311, 22.732], [1.493, 8.33, 16.614], [10.299, 3.06, 22.36], [2.388, 8.312, 21.259], [5.051, 3.06, 22.362], [6.523, 10.06, 20.97], [6.696, 1.305, 17.406], [6.289, 8.504, 15.437], [9.052, 6.559, 20.774], [9.128, 10.042, 18.63], [9.002, 1.313, 22.732], [10.299, 6.559, 22.36], [10.301, 10.059, 22.361], [7.636, 1.31, 21.256], [4.256, 4.72, 15.256], [1.016, 7.804, 14.769], [3.583, 3.122, 18.585], [3.421, 7.994, 16.843], [9.051, 10.059, 20.774], [3.754, 8.313, 22.735], [5.367, 8.002, 13.793], [10.396, 8.872, 17.739], [3.753, 4.817, 22.736], [2.387, 4.813, 21.26], [3.415, 6.695, 18.452], [2.501, 2.942, 16.907], [0.944, 4.81, 22.782], [3.753, 1.313, 22.734], [9.003, 4.812, 22.733], [1.274, 6.562, 20.971], [0.844, 0.857, 14.803], [9.053, 3.06, 20.774], [6.196, 8.309, 22.78], [10.471, 4.447, 18.439], [6.525, 3.06, 20.971], [7.763, 4.562, 19.104], [5.051, 10.059, 22.361], [7.759, 3.016, 14.54], [7.89, 8.51, 19.106], [6.195, 1.31, 22.783], [2.887, 1.28, 19.115], [1.274, 3.06, 20.973], [1.274, 10.062, 20.972], [7.638, 4.81, 21.256], [5.321, 10.429, 17.686], [2.386, 1.312, 21.26], [6.651, 4.706, 17.39], [10.296, 1.388, 17.976], [7.636, 8.311, 21.257], [3.638, 9.846, 18.568], [8.026, 3.032, 16.947], [5.5, 2.874, 18.041], [3.802, 10.061, 20.776], [5.05, 6.559, 22.36], [6.523, 6.56, 20.969], [3.803, 6.563, 20.776], [7.881, 1.324, 19.126], [6.5, 4.293, 15.393], [0.945, 8.31, 22.784], [6.485, 1.505, 15.388], [2.259, 10.257, 17.036], [9.187, 3.064, 18.669], [4.529, 0.095, 14.144], [5.085, 6.2, 14.392], [0.945, 1.31, 22.784], [7.324, 6.543, 17.244], [6.195, 4.809, 22.782], [5.028, 8.043, 18.703], [2.428, 8.362, 19.223], [8.208, 4.037, 12.887], [4.209, 2.777, 14.638], [6.202, 2.075, 13.113], [3.027, 9.966, 12.507], [9.861, 6.448, 18.504], [5.388, 2.565, 11.351], [9.79, 2.874, 14.707], [3.319, 8.096, 13.686], [1.302, 1.437, 16.664], [4.587, 5.195, 17.263], [5.25, 4.498, 11.76]]}, "structure_after_r2SCAN": {"cell_angstrom": [10.5, 10.5, 28.0], "elements": "O Si O Si O O O O O O Si O Si O O O O Si O Si O O O Si O O Si O O O O Si Si Si O O Si O Si O O O O O O O Si Si Si O Si O Si Si O Si O O O O Si O Si Si O O O O O O Si O O Hf O O Hf Hf Hf Hf O Hf O O Hf O Hf Hf Hf Hf O Hf O O O Hf O O Hf Hf O O O O O O O O O O O Hf Hf O O O O O Hf O Hf Hf O Hf Hf O O O Hf O O O O O O O Hf O O O O O O O O O O Bi Bi Sn O O Sn O O", "tags": "01110011101001001010010001100110000011100011000111010000011110111111101121121222211212222111122112211222212212121121222121121112222112111112121111111111111", "positions_angstrom": [[3.092, 1.121, 7.582], [2.356, 6.686, 13.939], [5.409, 5.905, 9.627], [6.334, 9.896, 10.798], [2.183, 6.984, 5.791], [3.866, 6.94, 7.831], [1.699, 2.14, 9.677], [10.191, 8.302, 9.698], [1.204, 1.786, 12.388], [9.058, 6.115, 8.5], [0.877, 9.173, 10.409], [5.565, 9.463, 7.424], [1.804, 0.98, 8.547], [0.299, 5.861, 10.456], [3.583, 2.873, 5.768], [0.832, 9.074, 6.429], [9.579, 3.607, 10.33], [8.568, 6.41, 6.99], [1.732, 10.098, 9.375], [7.041, 9.083, 7.985], [3.903, 4.361, 8.065], [2.88, 5.358, 14.687], [1.005, 6.893, 8.102], [4.42, 4.039, 6.551], [9.868, 6.897, 6.1], [6.076, 7.022, 12.05], [5.52, 1.25, 14.239], [9.535, 0.22, 5.421], [8.294, 2.97, 8.05], [9.298, 1.096, 13.003], [5.094, 9.311, 11.661], [8.001, 0.454, 5.954], [0.483, 0.132, 6.156], [3.167, 1.306, 5.977], [6.786, 10.088, 5.216], [8.024, 4.979, 6.367], [1.723, 5.555, 11.148], [7.713, 5.581, 10.845], [8.382, 4.216, 11.28], [7.524, 7.674, 7.232], [7.779, 2.079, 5.775], [0.487, 0.898, 7.603], [6.882, 8.961, 9.57], [1.858, 6.218, 17.596], [7.997, 10.326, 7.483], [5.934, 3.531, 6.757], [3.774, 6.914, 6.187], [8.602, 2.533, 9.564], [2.112, 2.467, 11.222], [2.03, 8.435, 11.217], [7.532, 3.424, 6.699], [3.619, 1.906, 11.467], [3.947, 5.738, 8.938], [5.308, 9.598, 5.827], [4.627, 8.132, 5.475], [0.841, 7.464, 6.578], [4.285, 0.281, 5.409], [8.975, 1.074, 10.122], [5.93, 0.862, 10.222], [10.473, 10.001, 11.487], [9.072, 0.27, 11.572], [4.343, 5.45, 5.723], [10.346, 6.765, 9.221], [6.091, 5.765, 11.097], [7.324, 3.072, 10.497], [1.685, 6.256, 12.564], [1.954, 4.012, 11.481], [2.862, 5.907, 10.078], [7.684, 9.974, 11.758], [1.712, 0.873, 5.344], [0.261, 1.602, 13.697], [3.246, 4.45, 19.079], [4.276, 2.684, 20.648], [6.986, 8.072, 17.288], [8.314, 9.788, 16.963], [9.477, 7.93, 22.602], [1.934, 7.982, 16.623], [10.773, 2.679, 22.23], [2.862, 7.932, 21.13], [5.525, 2.68, 22.232], [6.997, 9.68, 20.84], [7.135, 0.942, 17.24], [6.693, 8.267, 15.339], [9.526, 6.178, 20.645], [9.551, 9.686, 18.519], [9.476, 0.932, 22.602], [10.773, 6.179, 22.23], [10.775, 9.678, 22.231], [8.11, 0.929, 21.127], [4.59, 4.462, 15.134], [1.296, 7.507, 14.834], [4.026, 2.744, 18.463], [3.869, 7.605, 16.71], [9.525, 9.678, 20.645], [4.228, 7.932, 22.606], [5.595, 7.827, 13.807], [10.84, 8.475, 17.747], [4.227, 4.436, 22.606], [2.861, 4.432, 21.131], [3.875, 6.313, 18.348], [2.926, 2.586, 16.792], [1.418, 4.43, 22.653], [4.227, 0.933, 22.605], [9.477, 4.431, 22.603], [1.748, 6.181, 20.842], [1.099, 0.629, 14.713], [9.527, 2.68, 20.644], [6.67, 7.929, 22.65], [10.932, 4.029, 18.334], [6.999, 2.679, 20.842], [8.21, 4.212, 18.962], [5.525, 9.679, 22.232], [8.102, 2.763, 14.403], [8.324, 8.142, 18.976], [6.669, 0.929, 22.653], [3.329, 0.906, 18.991], [1.748, 2.68, 20.843], [1.748, 9.682, 20.842], [8.111, 4.429, 21.127], [5.761, 10.088, 17.556], [2.86, 0.931, 21.131], [7.037, 4.348, 17.254], [10.716, 1.016, 17.846], [8.11, 7.93, 21.127], [4.103, 9.491, 18.454], [8.416, 2.702, 16.793], [5.934, 2.509, 17.92], [4.276, 9.681, 20.647], [5.524, 6.179, 22.231], [6.997, 6.179, 20.84], [4.277, 6.182, 20.646], [8.303, 0.964, 18.989], [6.798, 3.982, 15.265], [1.419, 7.93, 22.654], [6.849, 1.206, 15.235], [2.696, 9.922, 16.891], [9.587, 2.696, 18.532], [4.863, -0.196, 14.083], [5.41, 6.006, 14.373], [1.419, 0.929, 22.654], [7.671, 6.188, 17.096], [6.669, 4.428, 22.652], [5.462, 7.704, 18.594], [2.874, 8.013, 19.077], [8.44, 3.932, 12.823], [4.536, 2.498, 14.528], [6.45, 1.856, 12.976], [3.188, 9.765, 12.509], [10.316, 6.028, 18.381], [5.522, 2.469, 11.321], [10.131, 2.756, 14.621], [3.519, 7.859, 13.601], [1.724, 1.094, 16.56], [4.975, 4.842, 17.141], [5.386, 4.401, 11.73]]}, "run_times": ["melt and quench of 2 cells with the learned potential PET-MAD, 64 runs (155 atoms): 1,879 to 5,284 s each on 4 vCPUs (AMD EPYC, Intel Xeon).", "r²SCAN relaxation, 128 runs (155 atoms): 81 to 1,087 s each on 16 vCPUs (AMD EPYC, Intel Xeon).", "HSE06 single point, 4 runs (155 atoms): 502 to 830 s each on 16 vCPUs (AMD EPYC, Intel Xeon)."]}